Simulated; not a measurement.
{"formula": "Pd4Pt3Au", "space_group": "C2/m", "property": "magnetic ground state among collinear orders", "method": {"name": "r²SCAN", "program": "dft", "known_error": "On metals with no moment on V to Ni or in an f shell in our tests, it told rightly whether a magnet has a net moment or is an antiferromagnet in 4 of 7, gave moments to 7 of 18 that have no magnetic order, and made weak magnets' moments several times too large. Its competing phases and elements may have used any of our builds. Put on one zero, their energies agreed within 0.13 meV per atom in nine of ten, but about one magnetic run in fifty ended in another state."}, "notes": ["The moments are spins alone, and a site's is that within a sphere whose radius is about 0.4 of its atom's shortest bond.", "A label such as Pd1 counts that element's sites, in the structure's order.", "The values with spin–orbit coupling rest on a further run, with no atom moved and the spins started along c. All the others leave it out."], "caution": "Some of these results are doubtful; see the notes after them.", "values": {"magnetic_order": "ferromagnetic", "kind_of_order_is_decided_in_this_method": false, "net_moment_μB_per_formula_unit": 2.36, "magnetisation_T": 0.22, "site_moments_μB": {"Pd1": 0.34, "Pd2": 0.29, "Pt1": 0.4, "Pt2": 0.37, "Au": 0.05}, "spin_polarisation_at_fermi_level_percent": -41, "with_spin_orbit": {"sizes_of_spin_moments_μB": {"Pd": 0.0, "Pt": 0.0}, "net_spin_moment_μB_per_formula_unit": 0.0}, "without_it_on_the_same_k_points": {"sizes_of_spin_moments_μB": {"Pd": 0.29, "Pt": 0.34}, "net_spin_moment_μB_per_formula_unit": 2.11}, "list_of_orders": [{"order": "parallel spins", "energy_meV_per_magnetic_atom": 0}, {"order": "no moments", "energy_meV_per_magnetic_atom": 2.7}]}, "structure": {"cell": {"a": 8.855, "b": 3.924, "c": 7.9, "beta": 116.42}, "sites": [["Pd", "4i", 0.2474, 0, 0.8753], ["Pd", "4i", 0.2504, 0, 0.3738], ["Pt", "2a", 0, 0, 0], ["Pt", "4i", 0.4981, 0, 0.7571], ["Au", "2c", 0, 0, 0.5]], "relaxed_in": "r²SCAN", "starting_structure": "a calculated one from the Alexandria database"}, "ground_state": {"method": "r²SCAN", "program": "dft", "energy_above_hull_meV_per_atom": 32}, "notes_on_the_results": {"notes": ["By their coarse meshes of k-points, the list's energies can be several meV off.", "The polarisation is averaged over about 0.1 eV, and is negative since it favours the minority spin.", "The magnetic order is undecided, since the lowest states are too close to rank with confidence. One of them has no moments, and the values are for another. DFT often gives a metal weak moments that the real one lacks, so this one's may not be real.", "This is the lowest state found from seven collinear starts. The list's distances and energies, per Pd or Pt atom, are from rougher runs with fewer k-points, on the structure relaxed from parallel spins. With the two compared states relaxed and with the full k-points, the best other state lies 2.5 meV per Pd or Pt atom higher.", "Its states at the Fermi level have no value with spin–orbit coupling, since the ground state and the further runs with it and without it don't all have the same net moment, which may or may not be the coupling's doing.", "The moments vanish in a run with spin–orbit coupling, so the magnetic order that is given may exist only without it."]}}